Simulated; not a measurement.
{"formula": "Mg7Ga2", "space_group": "P-31m", "property": "relaxed structure and formation energy", "method": {"name": "r²SCAN", "program": "dft", "known_error": "On alloys and other crystals with few anions or none in our tests, it missed measured formation enthalpies by 0.05 eV per atom and volumes by 1.5% on average. Its competing phases and elements may have used any of our builds. Put on one zero, their energies agreed within 0.13 meV per atom in nine of ten, but about one magnetic run in fifty ended in another state."}, "notes": ["A learned potential took the relaxation's first steps, and DFT finished it. No distortion of lower symmetry was looked for, except any that an order of spins or orbitals brings, so the crystal may be unstable against one.", "The hull is built from a list of measured and predicted phases of these elements, in the same method. Most of those were relaxed by a learned potential and then loosely by DFT, which in a few left the potential's cell as it was.", "The states at the Fermi level are averaged over about 0.1 eV.", "A label such as Mg1 counts that element's sites, in the structure's order.", "The formation energy is relative to hcp Mg and α-Ga.", "Our list of phases has no other structure of this formula, so none was compared."], "values": {"formation_energy_eV_per_atom": -0.024, "energy_above_hull_meV_per_atom": 86, "cohesive_energy_eV_per_atom": 1.99, "band_gap_eV": 0.0, "states_at_fermi_level_per_eV_per_atom": 0.32, "unenhanced_sommerfeld_coefficient_mJ_per_K2_per_mol_of_atoms": 0.76, "density_g_per_cm3": 2.73, "volume_Å3_per_atom": 20.93, "magnetic_order": "none", "dimensions_of_bonding": 3, "is_polar": false, "nearest_neighbours_Å": {"Mg–Ga": 2.97, "Mg–Mg": 3.01}, "neighbours": {"Mg1": "6 Mg at 3.01 Å and 6 Ga at 3.15 Å [cuboctahedron]", "Mg2": "2 Ga at 2.97 Å and 10 Mg at 3.01 to 3.22 Å [cuboctahedron]", "Ga": "9 Mg (6 at 2.97 and 3 at 3.15 Å) and 3 Ga at 3.15 Å [cuboctahedron]"}, "lowest_mixture_of_other_formulas": [{"formula": "Mg5Ga2", "space_group": "Ibam", "share_of_atoms": 0.778, "formation_energy_eV_per_atom": -0.142, "structure_is_from": "the Materials Project"}, {"formula": "Mg", "share_of_atoms": 0.222}], "energy_above_that_mixture_meV_per_atom": 86}, "structure": {"cell": {"a": 5.452, "c": 7.316}, "sites": [["Mg", "1a", 0, 0, 0], ["Mg", "6k", 0.3406, 0, 0.3231], ["Ga", "2c", "1/3", "2/3", 0]], "relaxed_in": "r²SCAN", "before_relaxation": {"source": "a calculated one from the Alexandria database", "space_group": "P-31m", "cell": {"a": 5.445, "c": 7.509}, "sites": [["Mg", "1a", 0, 0, 0], ["Mg", "6k", 0.3393, 0, 0.325], ["Ga", "2c", "1/3", "2/3", 0]]}}, "notes_on_the_results": {"notes": ["The relaxed crystal is itself among the listed phases, one from Alexandria.", "No moments survive from a start with parallel spins."]}, "run_times": {"relaxation_and_ground_state": ["The learned potential PET-MAD, first guess at the structure, which DFT may not use (9 atoms): 10 s on 4 vCPUs (AMD EPYC).", "r²SCAN single point, 4 runs (9 atoms): from 5 s (245 k-points, light settings) to 12 s (567 k-points) on 4 vCPUs, summing to 35 s.", "r²SCAN relaxation, 2 runs (9 atoms, 6 steps): 7 s (245 k-points) and 10 s (567 k-points) on 16 vCPUs (AMD EPYC).", "r²SCAN single point with band energies (9 atoms, 294 k-points, bands at 154 k-points): 7 s on 16 vCPUs (AMD EPYC).", "Together these used 9.4 vCPU-minutes."]}}